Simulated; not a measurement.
{"step": "cyclo[CH(SiCl3)CHCHCHCH]* → (Cp)* + SiCl3*", "abbreviations": {"Cp": "cyclopentadienyl, C5H5"}, "face": "TaSi₂(10-12)", "about": "Part of a network of reactions for the thermal atomic layer deposition of TaSi2 on itself. The slab was cut from the crystal at rev-vdW-DF2's lattice (a = 4.800, c = 6.586 Å), and is 7.6 Å thick, with its lowest 52% of atoms held and Si outermost. In rev-vdW-DF2 it had the lowest surface energy of 24 endings of 6 low-index faces that aren't polar, each in its smallest cell, at chemical potentials midway between those of the film's equilibria with its two neighbouring solids. In rev-vdW-DF2's tests of this slab with Cl, CO and an adatom, a finer k-mesh than the energies' moved an energy of adsorption by up to 0.009 eV (0.6%), a wider cell (where the site was the same) by 0.01 eV (0.7%), and more held layers by 0.06 eV (3.8%), where the percentages are of those energies' mean size.", "method": "Plane-wave PAW DFT in our DFT code. rev-vdW-DF2 made the structures and vibrations, from starts that learned potentials proposed, and r²SCAN+rVV10, optB88-vdW and RPBE are single points on those structures. optB88-vdW is close kin to rev-vdW-DF2, so their agreement shows little, and RPBE has no dispersion, so it binds large fragments too weakly. A star marks what is adsorbed. Each fragment is alone in its cell on a clean face, where a film that grows is crowded and rough. Energies are electronic, with no zero-point energy unless they say so. The slab is Ta27Si60, with its lowest 45 atoms held, in a cell of 1.53 nm² by 25 Å, with a dipole correction. Its k-mesh is 2×2 shifted for structures and 3×3 shifted for energies, which are extrapolated from a Gaussian smearing of 0.2 eV. Each energy had a search for lower electronic states. rev-vdW-DF2's also tested for a magnet, and the other methods have spin only where it found one. Wavenumbers are with the slab held still, so by the reduced mass the stretch of a bond to one of its atoms is too low, by up to about half where that atom is much the lighter. Reactants and products are each at their lowest found, and apart, from runs that aren't among those timed here. For a metal complex that any cycle doses, a whole silane, H2, O2, O3 and N2O, that is only among the forms in which it lands from the gas. Free molecules and solids were relaxed in rev-vdW-DF2 too, in cells and meshes of their own, and each method has one cutoff for them and the slab. Atoms count as bonded within 1.22 times the sum of their covalent radii plus 0.1 Å, and hollows of different stacking aren't told apart.", "search": "The learned potential PET-MAD began 18 scans and 40 guesses with the bonds half made, and refined the lowest, which it also tried at 24 other places. Another learned potential climbed from 32 copies of the lowest tops. DFT tried 4 of the lowest paths, and a lower one may exist. Moves between sites and conformers are taken to be faster than the step. One calculator jumped between all these structures, which is the likely cause of any warning on its trajectory's energy.", "known_errors": ["Against 15 barriers of small molecules on Ru, Rh, Ir and NiAl, derived from measurements (three are those of functionals that match molecular beams, one of them RPBE), the mean absolute error was 0.41 eV (46% of the mean size) in rev-vdW-DF2, 0.50 (55%) in r²SCAN+rVV10, 0.35 (39%) in optB88-vdW and 0.16 (18%) in RPBE. On average rev-vdW-DF2 put the 7 from the gas 0.56 eV (77%) too low, the 5 splittings on the surface 0.29 eV (31%) too low and the 3 recombinations 0.28 eV (22%) too high. In rev-vdW-DF2, 29 differences between them of over 0.2 eV (0.87 on average) were 58% off, and 86% had the right sign. So rev-vdW-DF2 missed our pass mark (0.2 eV and 25%, with differences under 50% off and 85% right in sign). RPBE met it. Trends between faces are barely tested. No measured case had a halogen, a precursor or a large ligand, or was on Mo or a silicide.", "A random 162 steps were searched again on PET-MAD alone, about three times as hard and from another seed. In rev-vdW-DF2 its top was over 0.1 eV lower (about 14% of a typical barrier) in 24, and that much higher in 11. Only 10 of the lower ones were converged saddles that lead to the products, and those were at most 0.5 eV lower.", "As a test of the program alone, VASP made r²SCAN+rVV10 single points on the same structures for 1099 steps of smaller fragments without spin. Its barriers differed from our DFT code's by a mean 0.004 eV (0.6% of their mean size), and by at most 0.03."], "outcome": "The top is a saddle that was converged on DFT's forces, with a negative curvature along its mode. DFT relaxations from its two sides gave the structures before and after it. Those could stop at 0.05 eV/Å, so either may be a shelf and no true minimum.", "top_above_the_reactants_eV": {"rev-vdW-DF2": 1.59, "r²SCAN+rVV10": 1.77, "optB88-vdW": 1.55, "RPBE": 1.68, "range": "0.22 eV, 13% of their mean size (0.22 eV without RPBE)"}, "top_above_the_free_molecule_eV": {"rev-vdW-DF2": 0.29, "r²SCAN+rVV10": 0.29, "optB88-vdW": 0.27, "RPBE": 1.74, "range": "1.47 eV, 227% of their mean size (0.02 eV without RPBE)", "signs": "agree"}, "reaction_energy_eV": {"rev-vdW-DF2": -0.25, "r²SCAN+rVV10": -0.16, "optB88-vdW": -0.24, "RPBE": -0.12, "range": "0.13 eV, 68% of their mean size (0.09 eV without RPBE)", "signs": "agree"}, "rates": {"about": "By transition-state theory, at kT/h over the highest in free energy of the top and the two sides, with no tunnelling, diffusion or count of equivalent paths. Where two fragments meet, a constant is per site, and is to be multiplied by both coverages. The adsorbate's atoms vibrate harmonically on a rigid slab, with imaginary modes and those under 50 cm⁻¹ raised to that, which understates the entropy of what is loosely bound.", "°C": [200, 300, 400], "forward": {"rev-vdW-DF2_zero_point_change_to_the_top_eV": -0.05, "rev-vdW-DF2_prefactor_over_the_top_at_300_°C_per_s": "2.1e+13", "log10_rate_constant_per_s": {"rev-vdW-DF2": [-3.1, -0.2, 1.9], "r²SCAN+rVV10": [-5.1, -1.8, 0.5], "optB88-vdW": [-2.7, 0.2, 2.2], "RPBE": [-4.1, -1.0, 1.2], "range": [2.4, 2.0, 1.7], "range_without_RPBE": [2.4, 2.0, 1.7]}}, "backward": {"rev-vdW-DF2_zero_point_change_to_the_top_eV": -0.02, "rev-vdW-DF2_prefactor_over_the_top_at_300_°C_per_s": "1.2e+12", "log10_rate_constant_per_s": {"rev-vdW-DF2": [-7.3, -3.9, -1.6], "r²SCAN+rVV10": [-8.3, -4.8, -2.3], "optB88-vdW": [-6.8, -3.5, -1.2], "RPBE": [-6.8, -3.6, -1.3], "range": [1.5, 1.3, 1.1], "range_without_RPBE": [1.5, 1.3, 1.1]}}, "from_the_gas": {"about": "Of an ideal gas that is trapped at every collision, and then either leaves or takes this step, on 15 sites a nm².", "collisions_per_site_and_s_at_10_Pa": [5700.0, 5200.0, 4800.0], "log10_chance_per_collision": {"rev-vdW-DF2": [-9.2, -8.5, -8.0], "r²SCAN+rVV10": [-9.1, -8.5, -8.0], "optB88-vdW": [-8.9, -8.3, -7.8], "RPBE": [-24.6, -21.3, -18.9], "range": [15.7, 13.0, 11.1], "range_without_RPBE": [0.3, 0.2, 0.2]}}}, "in_rev-vdW-DF2": {"apart": {"cyclo[CH(SiCl3)CHCHCHCH]*": "C to 1 Si (×2); C to 1 Ta (×2)", "(Cp)*": "C to 1 Ta (×2); C to 1 Si", "SiCl3*": "Si to 1 Ta"}, "along_the_path": {"before": {"eV_against_the_top_on_the_structures_mesh": -1.27, "parting_Si2–C5_Å": 1.88, "bonded": "C to 1 Si (×2)"}, "top": {"eV_against_the_top_on_the_structures_mesh": 0.0, "parting_Si2–C5_Å": 2.02, "bonded": "C to 1 Si; H to 1 Ta"}, "after": {"eV_against_the_top_on_the_structures_mesh": -1.2, "parting_Si2–C5_Å": 3.75, "bonded": "Cl to 1 Ta; Si to 1 Si; C to 1 Si"}}, "at_the_top": {"bonds_to_the_slab_Å": {"C13–Si(s)": [2.04], "H14–Ta(s)": [2.23]}, "own_bonds_Å": {"Cl1–Si2": 2.08, "Si2–Cl3": 2.12, "Si2–Cl4": 2.07, "Si2–C5": 2.02, "C5–C7": 1.47, "C7–C9": 1.39, "C9–C11": 1.4, "C5–C13": 1.54, "C11–C13": 1.46}, "bader_charge_e": -0.58, "bader_charges_e": {"Cl1": -0.73, "Si2": 2.47, "Cl3": -0.72, "Cl4": -0.73, "C5": -0.5, "C7": -0.03, "C9": 0.0, "C11": -0.04, "C13": -0.52}, "work_function_eV": {"clean": 4.94, "with_it": 4.87}, "d_band_centre_of_the_bonded_atoms_when_clean_eV": 0.61, "largest_move_of_a_slab_atom_Å": 0.13, "wavenumbers_cm-1": "92i 11 22 52 57 92 115 133 141 166 179 224 257 265 328 442 462 535 548 635 719 760 789 795 880 916 937 1012 1044 1062 1090 1134 1167 1214 1306 1406 1440 2549 2905 3112 3131 3145", "structure_Å": "Cl1 0.00 0.00 4.39; Si2 -1.23 -0.82 2.93; Cl3 -0.21 -2.67 2.70; Cl4 -3.05 -1.46 3.69; C5 -1.79 0.91 2.05; H6 -0.85 1.18 1.55; C7 -2.21 1.89 3.06; H8 -1.52 2.34 3.77; C9 -3.56 2.17 2.96; H10 -4.13 2.82 3.62; C11 -4.10 1.46 1.87; H12 -5.16 1.35 1.63; C13 -3.04 0.76 1.16; H14 -3.35 -0.31 0.96; Si(s) -2.49 1.83 -0.48; Ta(s) -3.29 -0.71 -1.24"}}, "notes": ["cyclo[CH(SiCl3)CHCHCHCH]* is taken as it lands from the gas, with no full bond from its Si to the slab. A form with one may be much lower, and may be the one in which it lands on another face."], "run_times": ["a search for a fragment's poses with the learned potential PET-MAD (101 atoms): 864 s on 16 vCPUs (Intel Xeon).", "a search for a step's saddles with the learned potential PET-MAD (101 atoms): 2,240 s on 16 vCPUs (Intel Xeon).", "rev-vdW-DF2 search for a saddle and its ends in our DFT code, with the learned potential PET-MAD choosing the steps, 2 runs (101 atoms): 1,477 to 1,505 s each on 16 vCPUs (AMD EPYC, Intel Xeon).", "rev-vdW-DF2 relaxation of a slab in our DFT code (87 atoms): 36 s on 16 vCPUs (AMD EPYC).", "rev-vdW-DF2 single point on a slab in our DFT code, with a search for lower electronic states, 3 runs (87 to 101 atoms): 24 to 328 s each on 16 vCPUs (AMD EPYC).", "r²SCAN+rVV10 single point on a slab in our DFT code, with a search for lower electronic states, 2 runs (87 to 101 atoms): 135 to 176 s each on 16 vCPUs (AMD EPYC).", "optB88-vdW single point on a slab in our DFT code, with a search for lower electronic states, 2 runs (87 to 101 atoms): 43 to 185 s each on 16 vCPUs (AMD EPYC, Intel Xeon).", "RPBE single point on a slab in our DFT code, with a search for lower electronic states, 2 runs (87 to 101 atoms): 48 to 71 s each on 16 vCPUs (AMD EPYC, Intel Xeon).", "searches for saddles and their ends with a learned potential, and not DFT (101 atoms): 22 s on one shared H100.", "rev-vdW-DF2 force constants of an adsorbate by finite differences in our DFT code, 3 runs (101 atoms): 745 to 1,257 s each on 16 vCPUs (AMD EPYC, Intel Xeon)."]}